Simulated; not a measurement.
{"formula": "Hf2PtZn", "space_group": "Amm2", "property": "plasma frequency and Fermi velocity", "method": {"name": "r²SCAN", "program": "The DFT code and BoltzTraP2 26.3.1", "known_error": "In our tests on 28 metals, its plasma frequencies missed the measured ones by 13% in the median and were mostly too high, most of all in the magnets Fe and FeSn, at 1.7 and 2.6 times the measured."}, "notes": ["BoltzTraP2 interpolated the bands from 1120 irreducible k-points. The sums over the Fermi surface are at 300 K, without spin–orbit coupling. The plasma frequency is Drude's, unscreened. All electrons are taken to have one mean free path λ, which isn't calculated. Correlations that make electrons heavier are left out."], "values": {"plasma_frequency_eV": 3.86, "rms_fermi_velocity_1e5_m_per_s": 3.88, "resistivity_times_mean_free_path_1e-16_ohm_m2": 13.6, "lowest_plasma_frequency_eV": 3.19, "highest_plasma_frequency_eV": 4.66, "resistivity_times_mean_free_path_along_best_axis_1e-16_ohm_m2": 10.8, "resistivity_times_mean_free_path_along_worst_axis_1e-16_ohm_m2": 16.8}, "structure": {"cell": {"a": 4.227, "b": 3.396, "c": 10.244}, "sites": [["Hf", "2a", 0, 0, 0], ["Hf", "2b", 0.5, 0, 0.2951], ["Pt", "2a", 0, 0, 0.7296], ["Zn", "2b", 0.5, 0, 0.5659]], "relaxed_in": "r²SCAN", "starting_structure": "a calculated one from the Alexandria database"}, "ground_state": {"method": "r²SCAN", "program": "dft", "energy_above_hull_meV_per_atom": 50, "magnetic_order": "none"}, "notes_on_the_results": {"notes": ["The plasma frequency is 4.66 eV along b, 3.58 along c and 3.19 along a, with a root mean square of 3.86. On their own k-mesh, these sums have 0.70 states per eV and atom at the Fermi level.", "The resistivity times λ is 10.8 × 10⁻¹⁶ Ω m² along b, 14.7 along c and 16.8 along a, with a harmonic mean of 13.6."]}, "run_times": {"this_property": ["r²SCAN single point with band energies, 4 runs (4 atoms, 576 k-points): from 22 s (bands at 192 k-points) to 33 s (bands at 478 k-points) on 4 vCPUs (AMD EPYC), summing to 1.9 min.", "r²SCAN single point with band energies (4 atoms, 576 k-points, bands at 1,120 k-points): 17 s on 16 vCPUs (AMD EPYC).", "BoltzTraP2, band interpolation and Boltzmann transport, 3 runs (4 atoms, 5 bands): from 4 s (192 irreducible k-points) to 10 s (1,120 irreducible k-points) on 4 vCPUs (AMD EPYC), summing to 19 s.", "Together these used 13 vCPU-minutes."]}}